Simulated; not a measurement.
{"formula": "GaZr2(PO4)3", "space_group": "R-3c", "property": "effective masses", "method": {"name": "r²SCAN without spin–orbit coupling or phonons, as the bare bands' conductivity masses, averaged over each edge's carriers at 300 K", "program": "The DFT code and BoltzTraP2 26.3.1"}, "notes": ["A carrier's mass is the harmonic mean over directions.", "The distance to the next band is the least at one k-point, among the states within 0.1 eV of the edge.", "Coordinates of k are in the reciprocal axes of the conventional cell.", "The remaining notes are on the crystal's structure and ground state.", "The gap in r²SCAN is typically 20 to 30% too narrow, by our tests."], "caution": "Some of these results are doubtful; see the notes after them.", "structure": {"cell": {"a": 8.8, "c": 23.79}, "sites": [["Ga", "6b", 0, 0, 0], ["Zr", "12c", 0, 0, 0.1486], ["P", "18e", 0.2879, 0, 0.25], ["O", "36f", 0.0255, 0.1977, 0.906], ["O", "36f", 0.0357, 0.2077, 0.1981]], "relaxed_in": "r²SCAN", "starting_structure": "a calculated one from the Materials Project"}, "values": {"electron_mass_mₑ": 4.5, "electron_masses_by_direction_mₑ": {"in the ab plane": 4.9, "along c": 4.0}, "electron_density_of_states_mass_mₑ": 12, "effective_density_of_conduction_states_at_300_K_per_cm3": 1e+21, "conduction_bottom_at": "zone-boundary point k = (0, 0.5, 1)", "distance_to_the_next_conduction_band_eV": 0.0, "hole_mass_mₑ": 5.8, "hole_masses_by_direction_mₑ": {"in the ab plane": 10, "along c": 3.2}, "hole_density_of_states_mass_mₑ": 6.6, "effective_density_of_valence_states_at_300_K_per_cm3": 4.3e+20, "valence_top_at": "Γ", "distance_to_the_next_valence_band_eV": 0.0}, "ground_state": {"method": "r²SCAN", "program": "dft", "energy_above_hull_meV_per_atom": 44, "magnetic_order": "none"}, "notes_on_the_results": {"notes": ["HSE06 puts the valence top at zone-boundary point k = (0, 0.5, 1), so the holes' masses may differ from these.", "A check of the slopes at some points suggests that the interpolation makes the holes about 10% too heavy."], "on_the_method": {"known_error": "We have no test on bands as narrow as its electrons' and holes', whose masses depend strongly on the functional, and whose real carriers often hop as small polarons."}}, "run_times": {"this_property": ["r²SCAN single point with band energies, 6 runs (36 atoms, 25 k-points): from 6 s (bands at 13 k-points) to 80 s (bands at 320 k-points) on 16 vCPUs (AMD EPYC), summing to 3.7 min.", "r²SCAN single point with band energies (36 atoms, 25 k-points, bands at 1 k-point): 14 s on 4 vCPUs (AMD EPYC).", "BoltzTraP2, band interpolation and Boltzmann transport (36 atoms, 14 bands, 360 irreducible k-points): 12 s on 4 vCPUs (AMD EPYC).", "Together these used 61 vCPU-minutes."]}}